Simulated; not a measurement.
{"formula": "Ba2RhO4", "space_group": "I4_1/acd", "property": "relaxed structure and formation energy", "method": {"name": "r²SCAN", "program": "dft", "known_error": "On oxides and halides in our tests, it missed measured formation enthalpies by 0.07 eV per atom and volumes by 1% on average. Its competing phases and elements may have used any of our builds. Put on one zero, their energies agreed within 0.13 meV per atom in nine of ten, but about one magnetic run in fifty ended in another state."}, "notes": ["A learned potential took the relaxation's first steps, and DFT finished it. No distortion of lower symmetry was looked for, except any that an order of spins or orbitals brings, so the crystal may be unstable against one.", "The hull is built from a list of measured and predicted phases of these elements, in the same method. Most of those were relaxed by a learned potential and then loosely by DFT, which in a few left the potential's cell as it was.", "In our tests the cohesive energies of 22 transition metals missed by 0.4 eV per atom on average, and a compound carries its elements' errors in proportion.", "The states at the Fermi level are averaged over about 0.1 eV.", "A label such as O1 counts that element's sites, in the structure's order.", "The formation energy is relative to bcc Ba, fcc Rh and O₂ molecules.", "Without a U, r²SCAN can turn an insulating oxide or halide with moments into a metal.", "The calculation leaves out spin–orbit coupling, which is strong on Rh, and can change or remove the moments, and with them the order and any gap.", "r²SCAN can give a metal moments that are too large, or that the real one lacks, and can choose the wrong order."], "caution": "Some of these results are doubtful; see the notes after them.", "structure": {"origin_choice": 2, "cell": {"a": 5.66, "c": 26.705}, "sites": [["Ba", "16d", 0, 0.25, 0.0527], ["Rh", "8a", 0, 0.25, 0.375], ["O", "16d", 0, 0.25, 0.2983], ["O", "16f", 0.2351, 0.4851, 0.125]], "relaxed_in": "r²SCAN", "before_relaxation": {"source": "a calculated one from the Alexandria database", "space_group": "I4_1/acd", "origin_choice": 2, "cell": {"a": 5.729, "c": 27.215}, "sites": [["Ba", "16d", 0, 0.25, 0.0526], ["Rh", "8a", 0, 0.25, 0.375], ["O", "16d", 0, 0.25, 0.2985], ["O", "16f", 0.2192, 0.4692, 0.125]]}}, "values": {"formation_energy_eV_per_atom": -2.152, "energy_above_hull_meV_per_atom": 10, "cohesive_energy_eV_per_atom": 5.13, "band_gap_eV": 0.0, "states_at_fermi_level_per_eV_per_atom": 0.39, "unenhanced_sommerfeld_coefficient_mJ_per_K2_per_mol_of_atoms": 0.92, "density_g_per_cm3": 6.86, "volume_Å3_per_atom": 15.28, "magnetic_order": "ferromagnetic", "kind_of_order_is_decided_in_this_method": false, "net_moment_μB_per_formula_unit": 1.0, "dimensions_of_bonding": 3, "is_polar": false, "nearest_neighbours_Å": {"Rh–O": 2.0, "Ba–O": 2.7}, "neighbours": {"Ba": "9 O (3 at 2.70, 4 at 2.83 and 2 at 2.87 Å)", "Rh": "6 O (4 at 2.00 and 2 at 2.05 Å) [RhO₆ octahedron]", "O1": "1 Rh at 2.05 Å and 5 Ba (1 at 2.70 and 4 at 2.83 Å)", "O2": "2 Rh at 2.00 Å (173° apart) and 4 Ba (2 at 2.70 and 2 at 2.87 Å)"}, "shortest_distances_of_other_pairs_Å": {"Ba–Rh": 3.43, "Ba–Ba": 3.86}, "lowest_mixture_of_other_formulas": [{"formula": "Ba5Rh2O9", "space_group": "P321", "share_of_atoms": 0.653, "formation_energy_eV_per_atom": -2.247, "structure_is_by_analogy": true}, {"formula": "Ba4Rh3O10", "space_group": "P2_1/c", "share_of_atoms": 0.347, "formation_energy_eV_per_atom": -2.0, "structure_is_by_analogy": true}], "energy_above_that_mixture_meV_per_atom": 10}, "notes_on_the_results": {"notes": ["Through its 9 O, Ba shares faces with 5 Ba and 4 Rh, edges with 4 Ba, and corners with 8 Ba and 1 Rh. Through its 6 O, Rh shares faces with 8 Ba, and corners with 2 Ba and 4 Rh (Rh–O–Rh 173°).", "Without a learned potential's first steps, DFT ends in a similar structure, which isn't clearly lower.", "Learned potentials relaxed some other structures of this formula and put them higher, and DFT didn't calculate them. The nearest are in space groups P2_1/c and Pnma, and are estimated to lie about 145 and 155 meV per atom higher.", "The relaxed crystal is itself among the listed phases, one built by analogy with a form of Sr₂RhO₄.", "The magnetic order is undecided, since the lowest states are too close to rank with confidence.", "The Rh ions lie on a symmetry axis and, by a rough count from the net moment, may have their d level partly filled. Uniform strains that split it led to no clearly lower state, but no run started from a Jahn–Teller distortion that alternates from ion to ion. So r²SCAN could have missed a gap that needs such a distortion, or an order of the orbitals or charges."]}, "run_times": {"relaxation_and_ground_state": ["The learned potential PET-MAD, first guess at the structure, which DFT may not use (28 atoms): 15 s on 4 vCPUs (AMD EPYC).", "r²SCAN single point, 4 runs (28 atoms): from 20 s (25 k-points, spin-polarised) to 25 s (64 k-points, light settings) on 4 vCPUs (AMD EPYC), summing to 91 s.", "r²SCAN single point, 19 runs (spin-polarised, light settings): from 9 s (28 atoms, 64 k-points) to 47 s (112 atoms, 16 k-points) on 16 vCPUs (AMD EPYC), summing to 6.7 min.", "r²SCAN relaxation, 17 runs: from 24 s (28 atoms, 49 k-points, spin-polarised, 7 steps) to 2.8 min (56 atoms, 75 k-points, spin-polarised, 12 steps) on 16 vCPUs (AMD EPYC), summing to 17 min.", "r²SCAN single point, 6 runs (28 atoms, spin-polarised, light settings): from 40 s (64 k-points) to 93 s (75 k-points) on 16 vCPUs (AMD EPYC), summing to 6.7 min.", "r²SCAN single point with band energies, 2 runs (28 atoms, 200 k-points, spin-polarised): 19 s (bands at 3 k-points) and 36 s (bands at 60 k-points) on 16 vCPUs (AMD EPYC).", "Together these used 8.5 vCPU-hours."]}}